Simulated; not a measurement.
{"formula": "LaNiAuGe2", "space_group": "P4/nmm", "property": "relaxed structure and formation energy", "method": {"name": "r²SCAN", "program": "dft", "known_error": "On alloys and other crystals with few anions or none in our tests, it missed measured formation enthalpies by 0.05 eV per atom and volumes by 1.5% on average. Its competing phases and elements may have used any of our builds. Put on one zero, their energies agreed within 0.13 meV per atom in nine of ten, but about one magnetic run in fifty ended in another state."}, "notes": ["A learned potential took the relaxation's first steps, and DFT finished it. No distortion of lower symmetry was looked for, except any that an order of spins or orbitals brings, so the crystal may be unstable against one.", "The values with spin–orbit coupling rest on a further run, with no atom moved. All the others leave it out.", "The hull is built from a list of measured and predicted phases of these elements, in the same method. Most of those were relaxed by a learned potential and then loosely by DFT, which in a few left the potential's cell as it was.", "In our tests the cohesive energies of 22 transition metals missed by 0.4 eV per atom on average, and a compound carries its elements' errors in proportion.", "The states at the Fermi level are averaged over about 0.1 eV.", "A label such as Ge1 counts that element's sites, in the structure's order.", "The formation energy is relative to double hcp La, ferromagnetic fcc Ni, fcc Au and diamond Ge.", "Our list of phases has no other structure of this formula, so none was compared."], "structure": {"origin_choice": 2, "cell": {"a": 4.325, "c": 10.013}, "sites": [["La", "2c", 0.25, 0.25, 0.2617], ["Ni", "2c", 0.25, 0.25, 0.6087], ["Au", "2a", 0.75, 0.25, 0], ["Ge", "2b", 0.75, 0.25, 0.5], ["Ge", "2c", 0.25, 0.25, 0.8432]], "relaxed_in": "r²SCAN", "before_relaxation": {"source": "a guess, made by putting other elements into another crystal's structure, and relaxing or resizing it with learned potentials", "space_group": "P4/nmm", "origin_choice": 2, "cell": {"a": 4.331, "c": 9.985}, "sites": [["La", "2c", 0.25, 0.25, 0.2611], ["Ni", "2c", 0.25, 0.25, 0.6088], ["Au", "2a", 0.75, 0.25, 0], ["Ge", "2b", 0.75, 0.25, 0.5], ["Ge", "2c", 0.25, 0.25, 0.844]]}}, "values": {"formation_energy_eV_per_atom": -0.725, "energy_above_hull_meV_per_atom": 0, "cohesive_energy_eV_per_atom": 4.68, "band_gap_eV": 0.0, "states_at_fermi_level_per_eV_per_atom": 0.36, "unenhanced_sommerfeld_coefficient_mJ_per_K2_per_mol_of_atoms": 0.85, "density_g_per_cm3": 9.57, "volume_Å3_per_atom": 18.73, "magnetic_order": "none", "formation_energy_with_spin_orbit_eV_per_atom": -0.732, "band_gap_with_spin_orbit_eV": 0.0, "states_at_fermi_level_with_spin_orbit_per_eV_per_atom": 0.36, "dimensions_of_bonding": 3, "is_polar": false, "nearest_neighbours_Å": {"Ni–Ge": 2.35, "Au–Ge": 2.67, "La–Ge": 3.22}, "neighbours": {"La": "8 Ge (4 at 3.22 and 4 at 3.23 Å), 4 Ni at 3.32 Å and 4 Au at 3.40 Å", "Ni": "5 Ge (1 at 2.35 and 4 at 2.42 Å) and 4 La at 3.32 Å", "Au": "4 Ge at 2.67 Å, 4 Au at 3.06 Å and 4 La at 3.40 Å", "Ge1": "4 Ni at 2.42 Å, 4 Ge at 3.06 Å and 4 La at 3.22 Å", "Ge2": "1 Ni at 2.35 Å, 4 Au at 2.67 Å and 4 La at 3.23 Å"}, "shortest_distances_of_other_pairs_Å": {"Ni–Ni": 3.75}, "lowest_mixture_of_other_formulas": [{"formula": "LaAuGe", "space_group": "P6_3mc", "share_of_atoms": 0.6, "formation_energy_eV_per_atom": -0.977, "structure_is_from": "the Materials Project"}, {"formula": "NiGe", "space_group": "Pnma", "share_of_atoms": 0.4, "formation_energy_eV_per_atom": -0.263, "structure_is_from": "the Materials Project"}], "energy_above_that_mixture_meV_per_atom": -33}, "notes_on_the_results": {"notes": ["The relaxed crystal is itself among the listed phases, one built by analogy with a form of LaNiCuGe₂.", "No lower state came from starting with parallel or opposed spins."]}, "run_times": {"relaxation_and_ground_state": ["The learned potential PET-OMat, first guess at the structure, which DFT may not use (10 atoms): 12 s on 4 vCPUs (AMD EPYC).", "r²SCAN single point, 8 runs (10 atoms): from 9 s (192 k-points, light settings) to 25 s (192 k-points, spin-polarised, light settings) on 4 vCPUs (AMD EPYC), summing to 2.1 min.", "r²SCAN single point, 4 runs (20 atoms, spin-polarised, light settings): from 15 s (98 k-points) to 22 s (96 k-points) on 16 vCPUs (AMD EPYC), summing to 71 s.", "r²SCAN relaxation (10 atoms, 196 k-points, 4 steps): 19 s on 4 vCPUs (AMD EPYC).", "r²SCAN single point with band energies (10 atoms, 256 k-points, bands at 126 k-points): 10 s on 16 vCPUs (AMD EPYC).", "r²SCAN single point with density of states (10 atoms, 147 k-points, 1,176-point k-mesh for the density of states): 18 s on 4 vCPUs (AMD EPYC).", "r²SCAN+SOC single point with density of states (10 atoms, 147 k-points, 1,176-point k-mesh for the density of states): 30 s on 16 vCPUs (AMD EPYC).", "Together these used 41 vCPU-minutes."]}}